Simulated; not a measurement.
{"formula": "KAu2PuBr8", "space_group": "P-1", "property": "orbital make-up of the electronic states", "method": {"name": "r²SCAN+rVV10, with Löwdin's projections of the states", "program": "our DFT code", "known_error": "In our tests on 61 crystals, our DFT code and VASP agreed within 0.05 eV on a centre and 1 point on a share nine times in ten, but another choice of orbitals often changes a share by 10 to 60% of itself, and typically moves a centre by 0.1 eV, or by 0.3 for an early metal's d and 0.7 for a metal's p."}, "notes": ["Our DFT code projects the states on free atoms' orbitals, made orthogonal by Löwdin's method, and our own script averages over energy, so counts and shares are approximate.", "A shell's centre is the mean energy of the middle 80% of its filled states, over all its element's atoms, and its marks are the means around their 10% and 90% points. Its count includes its share of the bonds, so a formally empty shell has one too.", "Energies are from the valence-band top, and states are counted down to −12 eV, or −17 for K 3p, Pu 6d and Br 4p. A shell may have gaps between its marks, so its centre is a mean and needn't be a level. Weight in a distant band can pull a mark far out, and the centre too.", "In reality the 5f states of Pu are much changed by spin–orbit coupling and by correlation, which are left out, so their figures are only a rough guide.", "The shares of the highest filled and the lowest empty state are means over any states that are degenerate with them. Those within 0.3 eV can differ, since a flatter band nearby can outweigh that state.", "The rest of the states lies in shells that aren't named, such as most elements' outer s, or in no orbital, as between the atoms. Most metals' empty p shells aren't projected on, so their neighbours' counts and shares take in part of that weight.", "The d shell of Pu is wide enough to take in part of the neighbours' states, so its weight in the filled states can be too high.", "These states are calculated without spin–orbit coupling, which would split Au 5d and Br 4p.", "The remaining notes are on the crystal's structure and ground state.", "A partly filled 5f shell has several states in r²SCAN, and a calculation can end in one that is up to 0.1 eV per atom above the lowest, with another gap and another ranking of the magnetic orders.", "r²SCAN puts the filled 5f levels of plutonium too high and the empty ones too low, so the real gap may be much wider than r²SCAN's, as it was by 1.5 to 2 eV in our tests of three dioxides.", "r²SCAN+rVV10 can choose the wrong magnetic order, or give one to a crystal that really has none."], "caution": "The crystal's structure or ground state is in some doubt; see the notes after the results.", "values": {"filled_shells": {"K 3p": {"electrons_per_atom": 6.0, "centre_eV": -12.38, "lower_mark_eV": -12.5, "upper_mark_eV": -12.3}, "Au 5d": {"electrons_per_atom": 9.6, "centre_eV": -2.61, "lower_mark_eV": -4.4, "upper_mark_eV": -0.9}, "Pu 6d": {"electrons_per_atom": 2.3, "centre_eV": null, "lower_mark_eV": null, "upper_mark_eV": -1.6}, "Pu 5f": {"electrons_per_atom": 5.0, "centre_eV": -1.48, "lower_mark_eV": -2.3, "upper_mark_eV": -0.5}, "Br 4p": {"electrons_per_atom": 5.3, "centre_eV": -2.1, "lower_mark_eV": -4.0, "upper_mark_eV": -0.7}}, "shares_within_0.3_eV_of_the_valence_band_top_percent": {"Br 4p": 56, "Au 5d": 29, "Pu 5f": 6, "the rest": 9}, "shares_within_0.3_eV_of_the_conduction_band_bottom_percent": {"Br 4p": 57, "Au 5d": 31, "Pu 5f": 3, "the rest": 8}, "shares_of_the_highest_filled_state_percent": {"Br 4p": 60, "Au 5d": 30, "Pu 5f": 1, "Pu 6d": 1, "the rest": 9}, "shares_of_the_lowest_empty_state_percent": {"Br 4p": 57, "Au 5d": 34, "the rest": 9}}, "structure": {"cell": {"a": 7.244, "b": 6.958, "c": 8.925, "alpha": 93.82, "beta": 103.94, "gamma": 114.65}, "sites": [["K", "1a", 0, 0, 0], ["Au", "2i", 0.4738, 0.4536, 0.7919], ["Pu", "1b", 0, 0, 0.5], ["Br", "2i", 0.2405, 0.4542, 0.5415], ["Br", "2i", 0.235, 0.5136, 0.9883], ["Br", "2i", 0.2498, 0.949, 0.7642], ["Br", "2i", 0.2541, 0.9596, 0.3335]], "relaxed_in": "r²SCAN+rVV10", "starting_structure": "a calculated one from the Alexandria database"}, "ground_state": {"method": "r²SCAN+rVV10", "program": "our DFT code", "energy_above_hull_meV_per_atom": 105, "magnetic_order": "antiferromagnetic"}, "notes_on_the_results": {"notes": ["Part of Pu 6d lies far down, among the s bands, which pull its lower mark down to −14.3 eV, and can pull its centre too, which comes out at −4.79 eV, so neither is given as a value.", "The highest energy at which K 3p holds most of the states is −12.30 eV, and the next band begins 6.85 eV above that.", "The remaining notes are on the crystal's structure and ground state.", "The ground state's moments on plutonium are the spins alone, without the orbital moments that spin–orbit coupling brings. The real moments on plutonium, and their order, may be quite different, or they may vanish."]}, "run_times": {"this_property": ["Our DFT code, r²SCAN+rVV10 single point with density of states (24 atoms, 48 k-points, 280-point k-mesh for the density of states, spin-polarised): 11 min on 16 vCPUs (Intel Xeon)."]}}